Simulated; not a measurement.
{"formula": "Sr2ScGeSe5", "space_group": "Cmc2_1", "property": "surface energy and work function", "of": {"face": "(1 0 0)", "termination": "half a plane of Sr2ScGeSe5, with Sr2ScGeSe5 at 2.15 Å beneath it as cut"}, "method": {"name": "r²SCAN+rVV10 on a slab", "program": "dft", "known_error": "In our r²SCAN tests, work functions were 0.2 eV too low on average and up to 0.7 (37 faces of 16 crystals), and five elements' mean surface energies within 21% of measurement; compounds' are untested."}, "notes": ["The surface stress is rough: in our test on one face of a metal, it went from 0.8 to 1.9 N/m with the mesh and the thickness.", "The cut leaves half of one plane on each side, and a face that ends in a whole plane can have very different values.", "The cut breaks 11.0 Sr–Se (3.12 to 3.39 Å), 3.7 Sc–Se (2.74 to 2.88 Å) and 1.8 Ge–Se (2.43 Å) bonds per nm², for the two new faces together.", "The slab is bare and stoichiometric. A learned potential (PET-OMat) chose its cut and starting positions, from which r²SCAN+rVV10 relaxed it, with its middle held. A reconstruction may have been missed, and no other thickness was tried."], "caution": "Some of these results are doubtful; see the notes after them.", "values": {"surface_energy_J_per_m2": 0.71, "work_function_eV": 4.45, "tensile_surface_stress_averaged_over_directions_N_per_m": -0.2, "outer_atoms_move_out_from_slab_middle_A": {"Sr": -0.42, "Sc": -0.7, "Ge": 0.27, "Se": {"least": -0.31, "greatest": 0.05}}}, "structure": {"cell": {"a": 4.291, "b": 17.792, "c": 12.308}, "sites": [["Sr", "4a", 0, 0.1192, 0], ["Sr", "4a", 0, 0.1266, 0.3641], ["Sc", "4a", 0, 0.2088, 0.6592], ["Ge", "4a", 0, 0.4421, 0.2416], ["Se", "4a", 0, 0.0486, 0.6494], ["Se", "4a", 0, 0.2945, 0.0205], ["Se", "4a", 0, 0.3116, 0.3119], ["Se", "4a", 0, 0.3538, 0.6794], ["Se", "4a", 0, 0.4988, 0.9154]], "relaxed_in": "r²SCAN+rVV10", "starting_structure": "a calculated one from the Alexandria database", "slab": {"atoms": 90, "thickness_A": 10.7, "surface_cell": {"a": 12.31, "b": 17.79, "gamma": 90.0}}}, "ground_state": {"method": "r²SCAN+rVV10", "program": "dft", "energy_above_hull_meV_per_atom": 58, "magnetic_order": "none"}, "notes_on_the_results": {"notes": ["Relaxing moves Se atoms by up to 1.1 Å, so the values are of a face that has rearranged, and may no longer end as it was cut."]}, "run_times": {"this_property": ["The learned potential PET-OMat, first guess at the structure, which DFT may not use (18 atoms): 13 s on 4 vCPUs (AMD EPYC).", "The learned potential PET-OMat, screening and relaxations of candidate slabs, 3 runs (at most 112 atoms): from 62 s (1 face) to 8.6 min (15 faces) on 16 vCPUs, summing to 11 min.", "r²SCAN+rVV10 relaxation in a fixed cell, 4 runs (cell with vacuum): from 1.7 min (18 atoms, 36 k-points, 7 steps) to 10 min (90 atoms, 9 k-points, 10 steps) on 16 vCPUs (Intel Xeon), summing to 18 min.", "r²SCAN+rVV10 single point, 8 runs: from 52 s (18 atoms, 520 k-points) to 5.9 min (90 atoms, 20 k-points, cell with vacuum) on 16 vCPUs, summing to 23 min.", "Together these used 14 vCPU-hours.", "These runs were for 4 cuts of its faces together."]}}